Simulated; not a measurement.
{"formula": "Sc2O2Se", "space_group": "I4/mmm", "property": "band gap", "method": {"name": "HSE06, without phonons or spin–orbit coupling, but for the values that name the coupling", "program": "dft", "known_error": "In our tests on 150 semiconductors to which it gave 1 to 4 eV, HSE06 missed the measured gap by 0.3 eV on average, and was up to about 1 eV too narrow in ionic ones."}, "notes": ["HSE06's band edges were sought on its k-mesh, at points where the ground state's bands lie at or near their edges, and where its own levels pointed to a narrower gap. So a place that symmetry doesn't fix is usually taken from those bands, and is only rough.", "Coordinates of k are in the reciprocal axes of the conventional cell."], "caution": "The crystal's structure or ground state is in some doubt; see the notes after the results.", "values": {"band_gap_eV": 1.91, "gap_type": "indirect", "valence_top_at": "near k = (0.43, 0, 0)", "conduction_bottom_at": "zone-boundary point k = (0.5, 0.5, 0)", "least_direct_gap_eV": 3.08, "least_direct_gap_at": "Γ", "band_gap_with_spin_orbit_eV": 1.91}, "structure": {"cell": {"a": 3.609, "c": 11.331}, "sites": [["Sc", "4e", 0, 0, 0.3394], ["O", "4d", 0, 0.5, 0.25], ["Se", "2a", 0, 0, 0]], "relaxed_in": "r²SCAN", "starting_structure": "a calculated one from the Alexandria database"}, "ground_state": {"method": "r²SCAN", "program": "dft", "energy_above_hull_meV_per_atom": 67, "band_gap_eV": 1.54, "magnetic_order": "none"}, "notes_on_the_results": {"notes": ["Spin–orbit coupling doesn't change the gap in r²SCAN on this structure, and so is taken not to change HSE06's.", "The remaining notes are on the crystal's structure and ground state.", "Another structure of this formula, one built by analogy with a form of Sc₂O₂S, in space group P6_3/mmc, lies 67 meV per atom below the crystal."]}, "run_times": {"this_property": ["HSE06 single point with band energies (5 atoms, 147 k-points, bands at 6 k-points): 6 s on 16 vCPUs (AMD EPYC).", "r²SCAN+SOC single point with band energies (5 atoms, 147 k-points, with a search for the band edges over many further k-points): 4 s on 16 vCPUs (AMD EPYC).", "Together these used 2.7 vCPU-minutes.", "Of these, the runs added for a study of the band edges with spin–orbit coupling (methods run: r²SCAN+SOC) used 64 vCPU-seconds.", "A calculation may also rest on runs that weren't added for it."]}}